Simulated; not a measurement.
{"formula": "Hf2Cu3Ag", "space_group": "P4mm", "property": "electric field gradients and quadrupole couplings", "method": {"name": "r²SCAN", "program": "dft", "known_error": "In our tests on 74 crystals, none a known magnet or with a U, 83 quadrupole couplings lay typically 10% from the measured ones, but small ones can be far off, and in four salts with nearly degenerate d orbitals Fe's Mössbauer splittings were mostly 1.6 to 3 times too large."}, "notes": ["The gradients are for atoms at rest. Vzz is the tensor's principal value of largest size. A coupling is the size of eQVzz/h, for the isotope's tabulated quadrupole moment Q (Stone, IAEA, INDC(NDS)-0833, 2021). A site's number counts its element's sites in the structure's order.", "Spin–orbit coupling is left out, which can move the gradients at and beside Hf. In our tests it moved some heavy elements' by next to nothing, and Bi's in Bi₂Se₃ by over half.", "The gradients are those of the magnetic state, whose order, uneven filling of the orbitals or slight distortion can give a site a gradient or an asymmetry that the structure's symmetry forbids. Where it makes a site's atoms differ, the largest is given. An NQR line leaves out the hyperfine field of that order, which would split it."], "caution": "Some of these results are doubtful; see the notes after them.", "structure": {"cell": {"a": 3.314, "c": 8.618}, "sites": [["Hf", "1a", 0, 0, 0], ["Hf", "1b", 0.5, 0.5, 0.4795], ["Cu", "1a", 0, 0, 0.3105], ["Cu", "1a", 0, 0, 0.6485], ["Cu", "1b", 0.5, 0.5, 0.169], ["Ag", "1b", 0.5, 0.5, 0.8057]], "relaxed_in": "r²SCAN", "starting_structure": "a calculated one from the Open Quantum Materials Database"}, "values": {"sites": {"Hf1": {"Vzz_1e21_V_per_m2": 13.4, "asymmetry": 0.0, "isotope": "177Hf", "quadrupole_coupling_size_MHz": 1091, "highest_NQR_line_MHz": 234}, "Hf2": {"Vzz_1e21_V_per_m2": 10.1, "asymmetry": 0.0, "isotope": "177Hf", "quadrupole_coupling_size_MHz": 823, "highest_NQR_line_MHz": 176}, "Cu1": {"Vzz_1e21_V_per_m2": 1.91, "asymmetry": 0.0, "Vzz_axis": "along c (along its bonds to Cu and Hf)", "isotope": "63Cu", "quadrupole_coupling_size_MHz": 10.2, "highest_NQR_line_MHz": 5.09}, "Cu2": {"Vzz_1e21_V_per_m2": 1.08, "asymmetry": 0.0, "Vzz_axis": "along c (along its bonds to Cu and Hf)", "isotope": "63Cu", "quadrupole_coupling_size_MHz": 5.76, "highest_NQR_line_MHz": 2.88}, "Cu3": {"Vzz_1e21_V_per_m2": 3.28, "asymmetry": 0.0, "Vzz_axis": "along c (towards a neighbouring Hf)", "isotope": "63Cu", "quadrupole_coupling_size_MHz": 17.4, "highest_NQR_line_MHz": 8.72}, "Ag": {"Vzz_1e21_V_per_m2": 2.78, "asymmetry": 0.0}}}, "ground_state": {"method": "r²SCAN", "program": "dft", "energy_above_hull_meV_per_atom": 93, "magnetic_order": "ferromagnetic"}, "notes_on_the_results": {"notes": ["At Cu1, a coarser mesh of k-points changes the gradient by 15%.", "At Cu2, a coarser mesh of k-points changes the gradient by 16%.", "At Cu3, a coarser mesh of k-points changes the gradient by 23%.", "By Löwdin's projections, Cu1's d orbitals hold 9.66 electrons, and dxy + dx²−y² − (dxz + dyz)/2 − dz² is +0.05, with z along the axis of Vzz; Cu2's d orbitals hold 9.68 electrons, and dxy + dx²−y² − (dxz + dyz)/2 − dz² is +0.03, with z along the axis of Vzz; Cu3's d orbitals hold 9.66 electrons, and dxy + dx²−y² − (dxz + dyz)/2 − dz² is +0.05, with z along the axis of Vzz. These counts move charge from anions to cations, so they compare only between sites with like neighbours, and to about 0.03 electron. A positive imbalance makes Vzz more positive, but uneven p orbitals, which aren't counted, often outweigh it.", "At Hf1, Hf2 and Ag, a coarser mesh of k-points may change the gradient by up to a quarter, or by 0.04 × 10²¹ V/m² where it is small.", "The remaining notes are on the crystal's structure and ground state.", "DFT often gives a metal weak moments that the real one lacks, so this one's may not be real."]}, "run_times": {"this_property": ["r²SCAN single point with electric field gradients, 2 runs (6 atoms, spin-polarised): 3.0 min (4,332 k-points) and 6.5 min (1,960 k-points) on 16 vCPUs.", "r²SCAN single point (6 atoms, 968 k-points, spin-polarised): 1.9 min on 4 vCPUs (AMD EPYC).", "Together these used 2.7 vCPU-hours."]}}